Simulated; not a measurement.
{"step": "RuO(chd)* → RuO* + chd*", "abbreviations": {"chd": "1,3-cyclohexadiene, C6H8"}, "face": "Ru(0001)", "about": "Part of a network of reactions for the thermal atomic layer deposition of Ru on itself. The slab was cut from the crystal at rev-vdW-DF2's lattice (a = 2.711, c = 4.276 Å), and is 6.4 Å thick, with its lowest 50% of atoms held. In rev-vdW-DF2's tests of this slab with Cl, CO and an adatom, a finer k-mesh than the energies' moved an energy of adsorption by up to 0.01 eV (0.5%), a wider cell (where the site was the same) by 0.01 eV (0.6%), and more held layers by 0.07 eV (3.3%), where the percentages are of those energies' mean size.", "method": "Plane-wave PAW DFT in our DFT code. rev-vdW-DF2 made the structures and vibrations, from starts that learned potentials proposed, and r²SCAN+rVV10, optB88-vdW and RPBE are single points on those structures. optB88-vdW is close kin to rev-vdW-DF2, so their agreement shows little, and RPBE has no dispersion, so it binds large fragments too weakly. A star marks what is adsorbed. Each fragment is alone in its cell on a clean face, where a film that grows is crowded and rough. Energies are electronic, with no zero-point energy unless they say so. The slab is Ru64, with its lowest 32 atoms held, in a cell of 1.02 nm² by 25 Å, with a dipole correction. Its k-mesh is 2×2 shifted for structures and 3×3 shifted for energies, which are extrapolated from a Gaussian smearing of 0.2 eV. Each energy had a search for lower electronic states. rev-vdW-DF2's also tested for a magnet, and the other methods have spin only where it found one. Wavenumbers are with the slab held still, so by the reduced mass the stretch of a bond to one of its atoms is too low, by up to about half where that atom is much the lighter. Reactants and products are each at their lowest found, and apart, from runs that aren't among those timed here. Atoms count as bonded within 1.22 times the sum of their covalent radii plus 0.1 Å, and hollows of different stacking aren't told apart.", "search": "The learned potential PET-MAD began 32 scans, and refined the lowest. Another learned potential climbed from 32 copies of the lowest tops. A second search began from a low pose of RuO(chd)* that DFT had relaxed. DFT tried 3 of the lowest paths, and a lower one may exist. Moves between sites and conformers are taken to be faster than the step. One calculator jumped between all these structures, which is the likely cause of any warning on its trajectory's energy.", "known_errors": ["Against 15 barriers of small molecules on Ru, Rh, Ir and NiAl, derived from measurements (three are those of functionals that match molecular beams, one of them RPBE), the mean absolute error was 0.41 eV (46% of the mean size) in rev-vdW-DF2, 0.50 (55%) in r²SCAN+rVV10, 0.35 (39%) in optB88-vdW and 0.16 (18%) in RPBE. On average rev-vdW-DF2 put the 7 from the gas 0.56 eV (77%) too low, the 5 splittings on the surface 0.29 eV (31%) too low and the 3 recombinations 0.28 eV (22%) too high. In rev-vdW-DF2, 29 differences between them of over 0.2 eV (0.87 on average) were 58% off, and 86% had the right sign. So rev-vdW-DF2 missed our pass mark (0.2 eV and 25%, with differences under 50% off and 85% right in sign). RPBE met it. Trends between faces are barely tested. No measured case had a halogen, a precursor or a large ligand, or was on Mo or a silicide.", "In all 26 whole reactions that were checked against tabulated enthalpies (of metal halides, carbonyls and RuO₄), all four methods put the way from the gaseous precursor to the film too far uphill, by a mean 1.6 to 1.9 eV a molecule (47% to 57% of the mean size). Their spread doesn't show this error, and how it's shared among the steps is unknown.", "A random 162 steps were searched again on PET-MAD alone, about three times as hard and from another seed. In rev-vdW-DF2 its top was over 0.1 eV lower (about 14% of a typical barrier) in 24, and that much higher in 11. Only 10 of the lower ones were converged saddles that lead to the products, and those were at most 0.5 eV lower.", "As a test of the program alone, VASP made r²SCAN+rVV10 single points on the same structures for 1099 steps of smaller fragments without spin. Its barriers differed from our DFT code's by a mean 0.004 eV (0.6% of their mean size), and by at most 0.03."], "outcome": "The top is a saddle that was converged on DFT's forces, with a negative curvature along its mode. DFT relaxations from its two sides gave the structures before and after it. Those could stop at 0.05 eV/Å, so either may be a shelf and no true minimum.", "top_above_the_reactants_eV": {"r²SCAN+rVV10": 0.92, "RPBE": 1.02}, "reaction_energy_eV": {"rev-vdW-DF2": 0.16, "r²SCAN+rVV10": 0.21, "optB88-vdW": 0.2, "RPBE": 0.04, "range": "0.17 eV, 111% of their mean size (0.05 eV without RPBE)", "signs": "agree"}, "rates": {"about": "By transition-state theory, at kT/h over the highest in free energy of the top and the two sides, with no tunnelling, diffusion or count of equivalent paths. Where two fragments meet, a constant is per site, and is to be multiplied by both coverages. The adsorbate's atoms vibrate harmonically on a rigid slab, with imaginary modes and those under 50 cm⁻¹ raised to that, which understates the entropy of what is loosely bound.", "°C": [200, 300, 400], "forward": {"rev-vdW-DF2_zero_point_change_to_the_top_eV": -0.02, "rev-vdW-DF2_prefactor_over_the_top_at_300_°C_per_s": "1.1e+13", "log10_rate_constant_per_s": {"rev-vdW-DF2": [3.5, 5.2, 6.4], "r²SCAN+rVV10": [3.4, 5.1, 6.3], "optB88-vdW": [3.5, 5.2, 6.4], "RPBE": [2.3, 4.2, 5.5], "range": [1.2, 1.0, 0.9], "range_without_RPBE": [0.1, 0.1, 0.1]}}, "backward": {"rev-vdW-DF2_zero_point_change_to_the_top_eV": -0.01, "rev-vdW-DF2_prefactor_over_the_top_at_300_°C_per_s": "1.6e+12", "log10_rate_constant_per_s": {"rev-vdW-DF2": [4.3, 5.7, 6.7], "r²SCAN+rVV10": [4.6, 6.0, 6.9], "optB88-vdW": [4.7, 6.0, 7.0], "RPBE": [1.8, 3.6, 4.9], "range": [2.9, 2.4, 2.1], "range_without_RPBE": [0.4, 0.3, 0.3]}}}, "in_rev-vdW-DF2": {"apart": {"RuO(chd)*": "Ru to 4 Ru; C to 1 Ru (×2); C to 3 Ru; H to 1 Ru; O to 1 Ru", "RuO*": "Ru to 3 Ru", "chd*": "C to 1 Ru (×3); C to 2 Ru; H to 1 Ru"}, "along_the_path": {"before": {"eV_against_the_top_on_the_structures_mesh": -0.88, "parting_Ru1–C14_Å": 2.09, "bonded": "Ru to 4 Ru; C to 1 Ru (×2); C to 3 Ru; H to 1 Ru; O to 1 Ru"}, "top": {"eV_against_the_top_on_the_structures_mesh": 0.0, "parting_Ru1–C14_Å": 3.01, "bonded": "Ru to 3 Ru; C to 1 Ru (×3); C to 2 Ru; O to 1 Ru"}, "after": {"eV_against_the_top_on_the_structures_mesh": -0.11, "parting_Ru1–C14_Å": 3.52, "bonded": "Ru to 3 Ru; C to 1 Ru (×4); O to 1 Ru"}}, "at_the_top": {"bonds_to_the_slab_Å": {"Ru1–Ru(s)": [2.35, 2.36, 2.58], "C2–Ru(s)": [2.32], "C4–Ru(s)": [2.46, 2.5], "C6–Ru(s)": [2.19], "C14–Ru(s)": [2.2], "O16–Ru(s)": [1.99]}, "own_bonds_Å": {"C2–C4": 1.44, "C4–C6": 1.45, "C6–C8": 1.52, "C8–C11": 1.54, "C2–C14": 1.48, "C11–C14": 1.53, "Ru1–O16": 1.85}, "bader_charge_e": -0.76, "bader_charges_e": {"Ru1": 0.45, "C2": -0.15, "C4": -0.15, "C6": -0.12, "C8": 0.05, "C11": 0.01, "C14": -0.15, "O16": -0.81}, "work_function_eV": {"clean": 5.3, "with_it": 4.27}, "d_band_centre_of_the_bonded_atoms_when_clean_eV": -1.46, "largest_move_of_a_slab_atom_Å": 0.2, "wavenumbers_cm-1": "72i 38 94 105 113 165 190 199 241 256 327 378 404 501 508 519 631 722 758 768 805 815 878 889 914 973 999 1034 1072 1100 1156 1177 1232 1279 1285 1322 1350 1362 1425 1477 2557 2867 2901 2933 2957 2981 2985 2997", "structure_Å": "Ru1 0.00 0.00 1.74; C2 -3.19 2.88 2.11; H3 -4.24 2.94 2.42; C4 -2.41 4.09 2.11; H5 -2.92 5.05 2.31; C6 -0.97 4.03 2.27; H7 -0.51 5.00 2.48; C8 -0.39 2.92 3.15; H9 0.59 2.61 2.76; H10 -0.20 3.36 4.14; C11 -1.34 1.72 3.32; H12 -0.77 0.75 3.47; H13 -1.82 1.79 4.31; C14 -2.49 1.60 2.31; H15 -3.17 0.79 2.60; O16 1.59 -0.89 2.08; Ru(s) -1.23 -1.05 0.03; Ru(s) 1.73 -0.99 0.10; Ru(s) 0.31 1.58 0.01; Ru(s) -3.76 3.75 0.03; Ru(s) -1.04 3.80 0.09; Ru(s) -2.42 1.41 0.12"}}, "doubts": ["Some of these results are doubtful; see the notes after them."], "notes_on_the_results": {"doubts": ["RuO(chd)* has a ring that lies on the slab, and holds its Ru by only one carbon, so it's well on the way to splitting."]}, "run_times": ["a search for a fragment's poses with the learned potential PET-MAD (80 atoms): 250 s on 16 vCPUs (AMD EPYC).", "a search for a step's saddles with the learned potential PET-MAD, 2 runs (80 atoms): 1,100 to 1,255 s each on 16 vCPUs (AMD EPYC).", "rev-vdW-DF2 search for a saddle and its ends in our DFT code, with the learned potential PET-MAD choosing the steps, 2 runs (80 atoms): 909 to 3,116 s each on 16 vCPUs (AMD EPYC).", "rev-vdW-DF2 relaxation of a slab in our DFT code (64 atoms): 29 s on 16 vCPUs (AMD EPYC).", "rev-vdW-DF2 single point on a slab in our DFT code, with a search for lower electronic states, 3 runs (64 to 80 atoms): 18 to 319 s each on 16 vCPUs (AMD EPYC).", "r²SCAN+rVV10 single point on a slab in our DFT code, with a search for lower electronic states, 2 runs (64 to 80 atoms): 115 to 253 s each on 16 vCPUs (AMD EPYC, Intel Xeon).", "optB88-vdW single point on a slab in our DFT code, with a search for lower electronic states, 2 runs (64 to 80 atoms): 35 to 57 s each on 16 vCPUs (AMD EPYC).", "RPBE single point on a slab in our DFT code, with a search for lower electronic states, 2 runs (64 to 80 atoms): 31 to 119 s each on 16 vCPUs (AMD EPYC, Intel Xeon).", "searches for saddles and their ends with a learned potential, and not DFT (80 atoms): 19 s on one shared H100.", "rev-vdW-DF2 relaxation of a held top in our DFT code, with the learned potential PET-MAD choosing the steps (80 atoms): 88 s on 16 vCPUs (AMD EPYC).", "rev-vdW-DF2 force constants of an adsorbate by finite differences in our DFT code, 3 runs (80 atoms): 418 to 680 s each on 16 vCPUs (AMD EPYC, Intel Xeon)."]}